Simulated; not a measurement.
{"formula": "MnNi3Al2", "space_group": "P-3m1", "property": "optical response and colour of a metal", "method": {"name": "r²SCAN", "program": "dft", "known_error": "In our tests on 21 metals, its reflectance near 633 nm missed the measured one by 4 percentage points in the median, but by 19 to 28 in copper, TiN and AuAl₂, and in an earlier test by 38 in VN."}, "notes": ["The spectrum is that of independent particles, without local fields or spin–orbit coupling. The free electrons' damping isn't calculated, but taken as 0.1 eV. The transitions between bands are smeared by 0.1 eV, and their lifetimes, which would smooth peaks and dips, are left out.", "A reflectance is a flat surface's at normal incidence, and the colour is that of its mirror reflection in daylight. They and ε are means over polarisations. The film is free-standing and has that mean ε, and the sunlight is AM1.5G. The sphere is far smaller than the wavelength, and a value for a range is a mean over photon energy.", "These are the figures of the magnetic order that is given, and can change much with that order. The plasma energy and colour can be far off if the moments are false.", "The lowest plasmon is taken as the first energy at which ε₁ rises through zero with an ε₂ under 2, or under 5 if that zero is sharp. The strongest peak of energy loss can lie far higher. Over 8 eV ε₁ often grazes zero, so the plasmon can be many eV wide, and another zero could have counted. Its energy hasn't been tested against measurement.", "The remaining notes are on the crystal's structure and ground state.", "r²SCAN can give a metal moments that are too large, or that the real one lacks, and can choose the wrong order."], "structure": {"cell": {"a": 4.056, "c": 5.006}, "sites": [["Mn", "1a", 0, 0, 0], ["Ni", "1b", 0, 0, 0.5], ["Ni", "2d", "1/3", "2/3", 0.1705], ["Al", "2d", "1/3", "2/3", 0.6708]], "relaxed_in": "r²SCAN", "starting_structure": "a calculated one from the Alexandria database"}, "values": {"unscreened_plasma_energy_of_free_electrons_eV": 3.81, "least_unscreened_plasma_energy_over_polarisations_eV": 3.3, "polarisation_of_plasmon_and_onset": "across c", "lowest_plasmon_eV": 16.72, "interband_onset_eV": null, "reflectance_percent": {"450 nm": 44, "550 nm": 52, "633 nm": 54, "650 nm": 54}, "permittivity_at_633_nm": {"ε1": -2.4, "ε2": 17}, "interband_ε2": {"0.5 eV": 81, "0.75 eV": 62, "1 eV": 30, "1.25 eV": 24, "1.5 eV": 16, "2 eV": 17, "3 eV": 9.4, "5 eV": 8.0}, "plasmonic_quality_−ε1/ε2_at_633_nm": 0.14, "colour_CIELAB": {"L*": 77, "a*": 0, "b*": 8, "C*": 8}, "sunlight_absorbed_by_an_opaque_piece_percent": 41, "daylight_through_a_10_nm_film_percent": 31, "width_of_hyperbolic_range_eV": 0.0, "absorption_of_a_small_sphere_in_water_um2_per_um3": {"400 to 700 nm": 20, "700 to 1350 nm": 6.4}, "mean_interband_ε2_from_800_to_2500_nm": 41}, "ground_state": {"method": "r²SCAN", "program": "dft", "energy_above_hull_meV_per_atom": 10, "magnetic_order": "antiferromagnetic"}, "notes_on_the_results": {"notes": ["The free electrons' plasma energy is 3.81 eV (4.0 across c and 3.3 along c). The plasmon is given for light polarised across c, where the crystal conducts best. That polarisation's ε₁ first rises through zero at 2.89 eV, but with an ε₂ of 9.5 that is too damped to count as a plasmon. The lowest zero that is sharp, or has little loss, is the plasmon at 16.72 eV.", "Up to 8 eV, the mean ε₂ of the transitions between bands has a local peak of 12 at 4.0 eV. For light polarised across c, the ε₂ of the transitions between bands is already over 1 at 0.3 eV, the lowest energy that is looked at, so no onset is given. A clear window, in which it stays under 1 just above the plasmon, is looked for only where the plasmon lies under 5 eV.", "Between 0.5 and 5 eV, a small sphere of it in water absorbs with its most prominent peak at 3.16 eV, where its cross-section for each volume is 30 μm² per μm³ and ε is 1.3 + 8.3i for the polarisation that absorbs most. By 5 eV that cross-section has risen further, to 63. The sphere's plasmon needs ε₁ near −3.5 and a small ε₂.", "From 2.48 eV to 2.79 eV, ε₁ is negative for one polarisation and positive for another, and that is the widest of several such stretches. But to count as hyperbolic it has to be larger in size than ε₂ in both, and no such range is 0.05 eV wide. Within that stretch it comes nearest at 2.64 eV, where ε is −1.2 + 10i across c and 0.89 + 12i along c."]}, "run_times": {"this_property": ["r²SCAN single point with independent-particle optics (12 atoms, 576 k-points, 165 bands, k·p interpolation between the k-points, spin-polarised): 75 s on 16 vCPUs (AMD EPYC)."]}}